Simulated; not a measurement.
{"formula": "TmRhGe", "space_group": "Pnma", "property": "electric field gradients and quadrupole couplings", "method": {"name": "r²SCAN", "program": "our DFT code", "known_error": "In our tests on 74 crystals, 83 quadrupole couplings of various elements lay typically 10% from the measured ones, and within 25% four times in five, though small ones can be far off."}, "notes": ["The gradients are for atoms at rest. Vzz is the tensor's principal value of largest size. A coupling is the size of eQVzz/h, for the isotope's tabulated quadrupole moment Q (Stone, IAEA, INDC(NDS)-0833, 2021).", "In our tests on five metals of lanthanides with 4f in the core, each relaxed in both codes, our DFT code's and VASP's gradients at atoms other than the lanthanide and Pt differed by up to a quarter, and small ones and their asymmetries by more.", "Any hyperfine field from the 4f moments of Tm is left out.", "The remaining notes are on the crystal's structure and ground state.", "Tm is calculated as trivalent, with its 4f electrons held in the core, so their moment and levels are left out. Its PAW file is pslibrary's, regenerated with an added f projector that was set by agreement with VASP."], "caution": "Some of these results are doubtful; see the notes after them.", "values": {"sites": {"Tm": {"Vzz_1e21_V_per_m2": null}, "Rh": {"Vzz_1e21_V_per_m2": 5.36, "asymmetry": 0.52}, "Ge": {"Vzz_1e21_V_per_m2": 3.77, "asymmetry": 0.54, "Vzz_axis": "at 70° to its shortest bond (to Rh)", "isotope": "73Ge", "quadrupole_coupling_size_MHz": 17.9, "highest_NQR_line_MHz": 2.9}}}, "structure": {"cell": {"a": 6.81, "b": 4.248, "c": 7.477}, "sites": [["Tm", "4c", 0.0041, 0.25, 0.1968], ["Rh", "4c", 0.1555, 0.25, 0.5669], ["Ge", "4c", 0.2862, 0.25, 0.8939]], "relaxed_in": "r²SCAN", "starting_structure": "a calculated one from the Materials Project"}, "ground_state": {"method": "r²SCAN", "program": "our DFT code", "energy_above_hull_meV_per_atom": 0, "magnetic_order_without_4f_moments": "none"}, "notes_on_the_results": {"notes": ["In 10²¹ V/m², Vzz comes out as −7.42 (asymmetry 0.97) at Tm. That isn't given as a value, since the 4f electrons are frozen as a round shell, which leaves out their own gradient.", "By Löwdin's projections, Ge's p orbital along the axis of Vzz holds 1.00 electrons, and the two across it 1.04 each on average. These counts move charge from anions to cations, so they compare only between sites with like neighbours, and to about 0.03 electron. In our tests an imbalance of under 0.2 electron followed the gradient poorly.", "At Rh, a coarser mesh of k-points may change the gradient by up to a quarter, or by 0.04 × 10²¹ V/m² where it is small.", "Where the asymmetry is near 1, Vzz's sign and axis say little."]}, "run_times": {"this_property": ["Our DFT code, r²SCAN single point with electric field gradients (12 atoms, 896 k-points): 18 s on 16 vCPUs (AMD EPYC).", "Our DFT code, r²SCAN single point with electric field gradients (12 atoms, 400 k-points): 38 s on 4 vCPUs (AMD EPYC).", "Our DFT code, r²SCAN single point (12 atoms, 400 k-points): 41 s on 4 vCPUs (AMD EPYC).", "Together these used 10 vCPU-minutes."]}}